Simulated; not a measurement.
{"formula": "Sr3Pd7Al2", "space_group": "R-3m", "property": "relaxed structure and formation energy", "method": {"name": "r²SCAN", "program": "dft", "known_error": "On alloys and other crystals with few anions or none in our tests, it missed measured formation enthalpies by 0.05 eV per atom and volumes by 1.5% on average. Its competing phases and elements may have used any of our builds. Put on one zero, their energies agreed within 0.13 meV per atom in nine of ten, but about one magnetic run in fifty ended in another state."}, "notes": ["A learned potential took the relaxation's first steps, and DFT finished it. No distortion of lower symmetry was looked for, except any that an order of spins or orbitals brings, so the crystal may be unstable against one.", "The hull is built from a list of measured and predicted phases of these elements, in the same method. Most of those were relaxed by a learned potential and then loosely by DFT, which in a few left the potential's cell as it was.", "In our tests the cohesive energies of 22 transition metals missed by 0.4 eV per atom on average, and a compound carries its elements' errors in proportion.", "The states at the Fermi level are averaged over about 0.1 eV.", "A label such as Sr1 counts that element's sites, in the structure's order.", "The formation energy is relative to fcc Sr (ferromagnetic in r²SCAN, unlike the real metal; the moments lower that metal by about 8 meV per Sr atom), fcc Pd (ferromagnetic in r²SCAN, unlike the real metal; the moments lower that metal by about 10 meV per Pd atom) and fcc Al.", "Our list of phases has no other structure of this formula, so none was compared."], "values": {"formation_energy_eV_per_atom": -0.773, "energy_above_hull_meV_per_atom": 0, "cohesive_energy_eV_per_atom": 4.21, "band_gap_eV": 0.0, "states_at_fermi_level_per_eV_per_atom": 0.35, "unenhanced_sommerfeld_coefficient_mJ_per_K2_per_mol_of_atoms": 0.83, "density_g_per_cm3": 7.53, "volume_Å3_per_atom": 19.52, "magnetic_order": "none", "dimensions_of_bonding": 3, "is_polar": false, "nearest_neighbours_Å": {"Pd–Al": 2.49, "Pd–Pd": 2.81, "Sr–Al": 3.28, "Sr–Pd": 3.28}, "neighbours": {"Sr1": "6 Al at 3.28 Å, 12 Pd at 3.41 Å and 2 Sr at 3.53 Å", "Sr2": "12 Pd (6 at 3.28, 3 at 3.35 and 3 at 3.38 Å) and 4 Sr at 3.53 Å", "Pd1": "6 Pd at 2.81 Å and 6 Sr at 3.35 Å [icosahedron]", "Pd2": "2 Al at 2.49 and 2.52 Å (82° apart), 5 Pd (1 at 2.81, 2 at 2.82 and 2 at 2.86 Å) and 5 Sr (2 at 3.28, 1 at 3.38 and 2 at 3.41 Å)", "Al": "6 Pd (3 at 2.49 and 3 at 2.52 Å), 3 Sr at 3.28 Å and 3 Al at 3.28 Å"}, "lowest_mixture_of_other_formulas": [{"formula": "SrPd2", "space_group": "Fd-3m", "share_of_atoms": 0.5, "formation_energy_eV_per_atom": -0.661, "structure_is_from": "the Materials Project"}, {"formula": "SrPd3Al2", "space_group": "P6/mmm", "share_of_atoms": 0.5, "formation_energy_eV_per_atom": -0.858, "structure_is_by_analogy": true}], "energy_above_that_mixture_meV_per_atom": -13}, "structure": {"cell": {"a": 5.683, "c": 25.116}, "sites": [["Sr", "3a", 0, 0, 0], ["Sr", "6c", 0, 0, 0.1407], ["Pd", "3b", 0, 0, 0.5], ["Pd", "18h", 0.1653, 0.8347, 0.4087], ["Al", "6c", 0, 0, 0.3323]], "relaxed_in": "r²SCAN", "before_relaxation": {"source": "a guess, made by putting other elements into another crystal's structure, and relaxing or resizing it with learned potentials", "space_group": "R-3m", "cell": {"a": 5.696, "c": 25.077}, "sites": [["Sr", "3a", 0, 0, 0], ["Sr", "6c", 0, 0, 0.1416], ["Pd", "3b", 0, 0, 0.5], ["Pd", "18h", 0.1657, 0.8343, 0.4092], ["Al", "6c", 0, 0, 0.3323]]}}, "notes_on_the_results": {"notes": ["The relaxed crystal is itself among the listed phases, one built by analogy with a form of Sr₃Pd₇Ag₂.", "No lower state came from starting with parallel spins."]}, "run_times": {"relaxation_and_ground_state": ["The learned potential PET-MAD, first guess at the structure, which DFT may not use (12 atoms): 12 s on 4 vCPUs (AMD EPYC).", "r²SCAN single point, 5 runs (12 atoms): from 14 s (49 k-points, spin-polarised) to 27 s (392 k-points) on 4 vCPUs (AMD EPYC), summing to 93 s.", "r²SCAN relaxation, 2 runs (12 atoms): 11 s (196 k-points, 5 steps) and 11 s (392 k-points, 4 steps) on 16 vCPUs (AMD EPYC).", "r²SCAN single point with band energies (12 atoms, 196 k-points, bands at 150 k-points): 14 s on 16 vCPUs (AMD EPYC).", "Together these used 17 vCPU-minutes."]}}